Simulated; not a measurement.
{"formula": "Y2CoRu", "space_group": "Fm-3m", "property": "relaxed structure and formation energy", "method": {"name": "r²SCAN", "program": "dft", "known_error": "On magnetic metals in our tests, it missed measured formation enthalpies by 0.08 eV per atom and volumes by 2% on average. Its competing phases and elements may have used any of our builds. Put on one zero, their energies agreed within 0.13 meV per atom in nine of ten, but about one magnetic run in fifty ended in another state."}, "notes": ["A learned potential took the relaxation's first steps, and DFT finished it. No distortion of lower symmetry was looked for, except any that an order of spins or orbitals brings, so the crystal may be unstable against one.", "The hull is built from a list of measured and predicted phases of these elements, in the same method. Most of those were relaxed by a learned potential and then loosely by DFT, which in a few left the potential's cell as it was.", "In our tests the cohesive energies of 22 transition metals missed by 0.4 eV per atom on average, and a compound carries its elements' errors in proportion.", "The states at the Fermi level are averaged over about 0.1 eV.", "The formation energy is relative to hcp Y (ferromagnetic in r²SCAN, unlike the real metal; the moments lower that metal by about 40 meV per Y atom), ferromagnetic fcc Co (lower in r²SCAN than its usual form) and hcp Ru.", "Our list of phases has no other structure of this formula, so none was compared.", "r²SCAN puts the magnetic metals Cr, Fe and Co too low in energy beside many of their compounds, so one that has been made can seem unstable, most of all where that element is among its competing phases. In our tests, the formation energies of CoSb, Co₂P, Zr₂Co, HfCo₂, FeGe, FeSi and Cr₃Si lay about 0.1 to 0.2 eV per atom above measured ones, but those of Pt's alloys with Cr or Fe (CrPt₃, FePt, FePt₃ and Fe₃Pt) lay about as far below.", "r²SCAN can give a metal moments that are too large, or that the real one lacks, and can choose the wrong order."], "structure": {"cell": {"a": 6.804}, "sites": [["Y", "8c", 0.25, 0.25, 0.25], ["Co", "4a", 0, 0, 0], ["Ru", "4b", 0.5, 0.5, 0.5]], "relaxed_in": "r²SCAN", "before_relaxation": {"source": "a calculated one from the Alexandria database", "space_group": "Fm-3m", "cell": {"a": 6.769}, "sites": [["Y", "8c", 0.25, 0.25, 0.25], ["Co", "4a", 0, 0, 0], ["Ru", "4b", 0.5, 0.5, 0.5]]}}, "values": {"formation_energy_eV_per_atom": -0.195, "energy_above_hull_meV_per_atom": 69, "cohesive_energy_eV_per_atom": 5.01, "band_gap_eV": 0.0, "states_at_fermi_level_per_eV_per_atom": 0.58, "unenhanced_sommerfeld_coefficient_mJ_per_K2_per_mol_of_atoms": 1.37, "density_g_per_cm3": 7.12, "volume_Å3_per_atom": 19.69, "magnetic_order": "antiferromagnetic", "kind_of_order_is_decided_in_this_method": true, "net_moment_μB_per_formula_unit": 0.0, "dimensions_of_bonding": 3, "is_polar": false, "nearest_neighbours_Å": {"Y–Co": 2.95, "Y–Ru": 2.95}, "neighbours": {"Y": "4 Co at 2.95 Å, 4 Ru at 2.95 Å and 6 Y at 3.40 Å", "Co": "8 Y at 2.95 Å and 6 Ru at 3.40 Å", "Ru": "8 Y at 2.95 Å and 6 Co at 3.40 Å"}, "lowest_mixture_of_other_formulas": [{"formula": "Y3Ru2", "space_group": "I4/mmm", "share_of_atoms": 0.531, "formation_energy_eV_per_atom": -0.331, "structure_is_by_analogy": true}, {"formula": "Y3Co8", "space_group": "Im-3m", "share_of_atoms": 0.344, "formation_energy_eV_per_atom": -0.14, "structure_is_by_analogy": true}, {"formula": "Y7Ru3", "space_group": "Pnma", "share_of_atoms": 0.125, "formation_energy_eV_per_atom": -0.326, "structure_is_by_analogy": true}], "energy_above_that_mixture_meV_per_atom": 69}, "notes_on_the_results": {"notes": ["The relaxed crystal is itself among the listed phases, one built by analogy."]}, "run_times": {"relaxation_and_ground_state": ["The learned potential PET-OMat, first guess at the structure, which DFT may not use (4 atoms): 7 s on 4 vCPUs (AMD EPYC).", "r²SCAN single point, 7 runs: from 5 s (4 atoms, 8×8×8 k-mesh, light settings) to 39 s (16 atoms, 128 k-points, spin-polarised, light settings) on 4 vCPUs, summing to 1.9 min.", "r²SCAN relaxation (4 atoms, 8×8×8 k-mesh, spin-polarised, 5 steps): 15 s on 4 vCPUs (Intel Xeon).", "r²SCAN relaxation (4 atoms, 14×14×14 k-mesh, spin-polarised, 4 steps): 10 s on 16 vCPUs (Intel Xeon).", "r²SCAN single point with band energies (8 atoms, 500 k-points, bands at 154 k-points, spin-polarised): 20 s on 16 vCPUs (Intel Xeon).", "Together these used 17 vCPU-minutes."]}}